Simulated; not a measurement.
{"material": "amorphous B₀.₉P₀.₁O₁.₆ on 4H-SiC", "family": "amorphous insulators on GaN and silicon carbide", "design": {"channel": "4H-SiC", "host": "B", "guest": "P", "share": 0.1, "nitrogen": 0}, "what": "one cell of amorphous B₀.₉P₀.₁O₁.₆", "formula": "B45O80P5", "method": "Quenched from the melt with the learned potential PET-MAD, which also gave the vibrations, and relaxed with its cell in r²SCAN (our DFT code). The gap with vibrations is from one snapshot, so its difference from the gap at rest is noisy. A gap is at Γ. It passes over one filled level for every 20 anions, and up to as many empty ones that are spread over fewer than ten atoms. The optical permittivity is from r²SCAN in VASP.", "check_against_measurements": {"summary": "Barriers for holes were compared with 18 photoemission values from three groups, mostly of simple oxides on GaN. A change of insulator within one group's values was 0.63 eV off, against 1.03 eV for predicting no change, but among the metal oxides alone it was hardly better than predicting no change. Barriers for electrons failed the same check (1.6 eV off, no better than no change), and oxynitrides, the interface's own dipole and the other properties are unchecked.", "properties": {"barrier for holes": {"bar": "missed, with an error in a change of 0.63 eV, where 0.5 was allowed and predicting no change gives 1.03", "least_change_taken_as_resolved": "0.65 eV"}}, "failed": {"barrier for electrons": "an error in a change of 1.63 eV, against a bar of 0.50 and 1.60 for predicting no change"}}, "known_limit": "Against 12 measured cases on GaN and SiC, ten of this method's conduction edges were within about 0.8 eV, as often high as low. MgO's was about 3 eV too low, and that of an oxide of Al and Ti 1.5 eV too high. So a change in the barrier for electrons between insulators was no better than predicting none.", "caveats": ["By our own rule, a cell is partly crystallised if its cations' strongest Bragg peak is over half a perfect crystal's. Glassy ones have 0.15 to 0.4 of it, and some lie between.", "The hybrid's gaps of these glasses can miss those of real films by about 2 eV either way. Silica's is 9.9 eV against a measured 8.9 (Afanas'ev and Stesmans, 2000), and MgO's barriers on GaN are 2.3 eV for holes and 0.1 for electrons, against a measured 1.2 and 2.8 (Supardan and colleagues, 2019)."], "quench_ps": 14.4, "partly_crystallised": false, "density_g_cm3": 1.678, "optical_permittivity_zz": 2.024, "gap_ev": {"r2scan": 6.334, "hse06": 7.389, "dielectric_dependent_pbe0": 10.617, "dielectric_dependent_pbe0_with_vibrations": 10.19}, "cations": {"B": {"anions_around": 3.044, "median_bond_angstrom": 1.368}, "P": {"anions_around": 4.0, "median_bond_angstrom": 1.558}}, "largest_force_left_ev_angstrom": 0.849, "structure_from_learned_potential": {"lattice_angstrom": [[12.267, 0.0, 0.0], [0.0, 12.267, 0.0], [0.0, 0.0, 12.267]], "sites_fractional": [["B", 0.472, 0.6545, 0.2467], ["B", 0.7714, 0.2917, 0.0587], ["B", 0.7242, 0.0054, 0.5211], ["O", 0.2498, 0.314, 0.1866], ["O", 0.0825, 0.4872, 0.5759], ["B", 0.8155, 0.1649, 0.9043], ["B", 0.2753, 0.7119, 0.0105], ["B", 0.9554, 0.8932, 0.237], ["O", 0.9876, 0.6612, 0.6112], ["O", 0.0342, 0.9681, 0.2687], ["O", 0.618, 0.0323, 0.4985], ["B", 0.3395, 0.7837, 0.2974], ["O", 0.6079, 0.322, 0.432], ["O", 0.527, 0.4207, 0.2897], ["O", 0.5921, 0.8245, 0.6296], ["O", 0.956, 0.146, 0.6351], ["O", 0.8217, 0.7163, 0.1219], ["B", 0.2918, 0.671, 0.4707], ["B", 0.5749, 0.3027, 0.7093], ["O", 0.0449, 0.5775, 0.7548], ["B", 0.2354, 0.528, 0.9666], ["O", 0.1907, 0.1133, 0.0581], ["O", 0.6626, 0.142, 0.2731], ["O", 0.0967, 0.0879, 0.4122], ["O", 0.136, 0.5823, 0.2382], ["B", 0.2071, 0.0865, 0.4263], ["O", 0.6302, 0.7542, 0.8043], ["O", 0.8528, 0.3071, 0.3447], ["O", 0.5821, 0.2516, 0.8063], ["P", 0.3138, 0.0951, 0.0683], ["O", 0.3322, 0.4693, 0.742], ["O", 0.3686, 0.3478, 0.5705], ["O", 0.1808, 0.5169, 0.0637], ["B", 0.0414, 0.5637, 0.6408], ["O", 0.3326, 0.0151, 0.1626], ["O", 0.4321, 0.5422, 0.5883], ["B", 0.9263, 0.0116, 0.8288], ["O", 0.4541, 0.2006, 0.2795], ["O", 0.2765, 0.2921, 0.7848], ["B", 0.5851, 0.4191, 0.3839], ["B", 0.9987, 0.6773, 0.7231], ["O", 0.9297, 0.0067, 0.4267], ["P", 0.6804, 0.1103, 0.1413], ["B", 0.2808, 0.3991, 0.8126], ["O", 0.9849, 0.9355, 0.8887], ["O", 0.7694, 0.442, 0.2341], ["O", 0.6197, 0.2633, 0.6173], ["B", 0.35, 0.3011, 0.1408], ["B", 0.4442, 0.8079, 0.9593], ["B", 0.9041, 0.7756, 0.0795], ["O", 0.9666, 0.8461, 0.1381], ["B", 0.2101, 0.2042, 0.7986], ["O", 0.6923, 0.5753, 0.1165], ["B", 0.1405, 0.5163, 0.4833], ["O", 0.5134, 0.721, 0.958], ["B", 0.2983, 0.9896, 0.2696], ["O", 0.9322, 0.7576, 0.9717], ["O", 0.6691, 0.2147, 0.0752], ["B", 0.1943, 0.1546, 0.6108], ["O", 0.6124, 0.6872, 0.5009], ["O", 0.1045, 0.2857, 0.057], ["O", 0.1193, 0.2327, 0.5855], ["O", 0.2125, 0.1274, 0.7176], ["P", 0.0162, 0.8128, 0.8926], ["O", 0.5284, 0.0908, 0.8878], ["B", 0.8187, 0.3408, 0.2448], ["O", 0.4764, 0.6891, 0.7066], ["B", 0.4647, 0.0121, 0.926], ["B", 0.8554, 0.9282, 0.3981], ["O", 0.8934, 0.9904, 0.7252], ["B", 0.6131, 0.1554, 0.8531], ["B", 0.4214, 0.6505, 0.6186], ["O", 0.7059, 0.7028, 0.9694], ["O", 0.7311, 0.4009, 0.0476], ["O", 0.2384, 0.4341, 0.9075], ["O", 0.4228, 0.3828, 0.1346], ["O", 0.7177, 0.1229, 0.8648], ["O", 0.9751, 0.7687, 0.7783], ["O", 0.5179, 0.4016, 0.7083], ["O", 0.2188, 0.701, 0.1084], ["B", 0.6677, 0.3008, 0.5238], ["O", 0.5414, 0.8595, 0.4447], ["O", 0.9637, 0.2844, 0.494], ["O", 0.2201, 0.5923, 0.4999], ["O", 0.4366, 0.5646, 0.1914], ["O", 0.7638, 0.0284, 0.1204], ["P", 0.4098, 0.4302, 0.6454], ["B", 0.022, 0.0216, 0.3659], ["O", 0.2972, 0.7071, 0.3673], ["O", 0.5545, 0.6535, 0.3197], ["B", 0.7319, 0.4709, 0.1317], ["B", 0.5662, 0.7558, 0.7147], ["B", 0.5829, 0.7918, 0.5234], ["O", 0.4893, 0.9055, 0.9235], ["O", 0.5532, 0.0651, 0.1463], ["O", 0.3606, 0.7138, 0.5504], ["B", 0.5578, 0.9674, 0.4313], ["B", 0.5953, 0.617, 0.4156], ["O", 0.8338, 0.2749, 0.1582], ["O", 0.7781, 0.3083, 0.5268], ["O", 0.0794, 0.3958, 0.2148], ["O", 0.4205, 0.7535, 0.2284], ["O", 0.7829, 0.0686, 0.5881], ["O", 0.6195, 0.5114, 0.4369], ["O", 0.8265, 0.2547, 0.9641], ["O", 0.5099, 0.0118, 0.3391], ["O", 0.2712, 0.0713, 0.3364], ["B", 0.1775, 0.6016, 0.1366], ["B", 0.8778, 0.0691, 0.6465], ["O", 0.1133, 0.4657, 0.3895], ["O", 0.2839, 0.6238, 0.9401], ["B", 0.1439, 0.2024, 0.998], ["O", 0.9084, 0.1071, 0.8801], ["O", 0.3592, 0.0419, 0.9656], ["B", 0.1443, 0.3331, 0.1512], ["O", 0.2488, 0.1013, 0.5279], ["B", 0.1112, 0.481, 0.2802], ["B", 0.7378, 0.6633, 0.0685], ["B", 0.8617, 0.3013, 0.4532], ["B", 0.0095, 0.2206, 0.5704], ["O", 0.7649, 0.9181, 0.461], ["O", 0.8719, 0.8664, 0.3072], ["O", 0.3407, 0.8013, 0.996], ["O", 0.1461, 0.1916, 0.889], ["O", 0.1308, 0.7917, 0.9161], ["B", 0.6154, 0.724, 0.9106], ["O", 0.2942, 0.885, 0.3012], ["B", 0.4636, 0.4569, 0.208], ["O", 0.3715, 0.2065, 0.0772], ["P", 0.5346, 0.1146, 0.2679]]}, "structure_after_r2scan": {"lattice_angstrom": [[13.715, -0.224, -0.474], [-0.224, 12.147, 0.299], [-0.474, 0.299, 11.44]], "sites_fractional": [["B", 0.4681, 0.64, 0.2658], ["B", 0.7295, 0.2312, 0.047], ["B", 0.7629, 0.0118, 0.5023], ["O", 0.2811, 0.2896, 0.2221], ["O", 0.0233, 0.6263, 0.4659], ["B", 0.735, 0.1265, 0.8646], ["B", 0.2985, 0.7178, 0.9675], ["B", 0.9483, 0.8138, 0.2617], ["O", 0.896, 0.7214, 0.5581], ["O", 0.0352, 0.8653, 0.3026], ["O", 0.6674, 0.0411, 0.5057], ["B", 0.3428, 0.7564, 0.3205], ["O", 0.6575, 0.3408, 0.4692], ["O", 0.5508, 0.4019, 0.315], ["O", 0.6472, 0.8129, 0.6631], ["O", 0.9976, 0.1321, 0.6085], ["O", 0.8042, 0.6432, 0.143], ["B", 0.2863, 0.6878, 0.5209], ["B", 0.6123, 0.3496, 0.7114], ["O", 0.0048, 0.6461, 0.6795], ["B", 0.3015, 0.5236, 0.962], ["O", 0.2019, 0.1229, 0.0424], ["O", 0.616, 0.1711, 0.2932], ["O", 0.1136, 0.9883, 0.4413], ["O", 0.1826, 0.599, 0.2162], ["B", 0.2017, 0.038, 0.4239], ["O", 0.6332, 0.7715, 0.862], ["O", 0.8313, 0.2886, 0.3447], ["O", 0.5543, 0.2853, 0.7792], ["P", 0.3084, 0.0877, 0.0622], ["O", 0.4145, 0.4783, 0.7533], ["O", 0.4311, 0.4173, 0.5398], ["O", 0.256, 0.5147, 0.0647], ["B", 0.9806, 0.659, 0.5583], ["O", 0.3134, 0.9861, 0.1494], ["O", 0.4798, 0.6092, 0.6085], ["B", 0.8559, 0.9931, 0.7927], ["O", 0.4251, 0.1957, 0.2999], ["O", 0.31, 0.3179, 0.7475], ["B", 0.6188, 0.4265, 0.4027], ["B", 0.921, 0.7085, 0.6797], ["O", 0.9513, 0.9377, 0.4539], ["P", 0.6345, 0.0877, 0.1837], ["B", 0.3472, 0.407, 0.8036], ["O", 0.8601, 0.9117, 0.882], ["O", 0.7548, 0.4075, 0.2004], ["O", 0.6974, 0.3179, 0.6734], ["B", 0.3752, 0.2669, 0.1922], ["B", 0.4354, 0.8415, 0.9353], ["B", 0.8725, 0.7119, 0.0966], ["O", 0.948, 0.7614, 0.16], ["B", 0.2389, 0.2407, 0.7758], ["O", 0.6774, 0.5261, 0.0547], ["B", 0.1203, 0.6005, 0.4589], ["O", 0.501, 0.7701, 0.9882], ["B", 0.2831, 0.9567, 0.2615], ["O", 0.8654, 0.7269, 0.9759], ["O", 0.6319, 0.1586, 0.0716], ["B", 0.1984, 0.1604, 0.5817], ["O", 0.6573, 0.7032, 0.5031], ["O", 0.1579, 0.3078, 0.061], ["O", 0.1288, 0.2282, 0.5283], ["O", 0.2194, 0.1597, 0.6999], ["P", 0.919, 0.8021, 0.8839], ["O", 0.4664, 0.1372, 0.852], ["B", 0.7921, 0.3055, 0.2338], ["O", 0.4885, 0.7613, 0.731], ["B", 0.4298, 0.0415, 0.8955], ["B", 0.8652, 0.8858, 0.4136], ["O", 0.9122, 0.9869, 0.701], ["B", 0.5568, 0.1781, 0.8228], ["B", 0.434, 0.6965, 0.6556], ["O", 0.6565, 0.716, 0.0608], ["O", 0.6977, 0.3406, 0.0136], ["O", 0.318, 0.4285, 0.9106], ["O", 0.4342, 0.359, 0.1637], ["O", 0.636, 0.116, 0.8333], ["O", 0.8743, 0.749, 0.7659], ["O", 0.5807, 0.4557, 0.6804], ["O", 0.2365, 0.7089, 0.0557], ["B", 0.7269, 0.3309, 0.561], ["O", 0.5707, 0.8736, 0.4797], ["O", 0.9723, 0.2873, 0.4704], ["O", 0.1895, 0.659, 0.5239], ["O", 0.4552, 0.5442, 0.2098], ["O", 0.7018, 0.0001, 0.2174], ["P", 0.4715, 0.4813, 0.6377], ["B", 0.0349, 0.9299, 0.3968], ["O", 0.3325, 0.6914, 0.4199], ["O", 0.5431, 0.6689, 0.3435], ["B", 0.7107, 0.4226, 0.0886], ["B", 0.5895, 0.7807, 0.7518], ["B", 0.6272, 0.7965, 0.5456], ["O", 0.47, 0.9426, 0.8918], ["O", 0.5174, 0.0467, 0.1979], ["O", 0.3371, 0.716, 0.624], ["B", 0.5855, 0.9833, 0.4707], ["B", 0.6168, 0.6331, 0.4211], ["O", 0.7874, 0.2232, 0.158], ["O", 0.824, 0.3247, 0.5481], ["O", 0.1473, 0.4033, 0.2332], ["O", 0.3987, 0.7199, 0.2389], ["O", 0.8338, 0.0864, 0.5374], ["O", 0.6525, 0.5302, 0.4302], ["O", 0.774, 0.1796, 0.9569], ["O", 0.5062, 0.0454, 0.4188], ["O", 0.2436, 0.0357, 0.3188], ["B", 0.224, 0.6077, 0.1119], ["B", 0.9152, 0.0684, 0.6127], ["O", 0.139, 0.5153, 0.3932], ["O", 0.3244, 0.6255, 0.9132], ["B", 0.1825, 0.2306, 0.9901], ["O", 0.7947, 0.0766, 0.7939], ["O", 0.3398, 0.0469, 0.9472], ["B", 0.1989, 0.3353, 0.171], ["O", 0.247, 0.0943, 0.5133], ["B", 0.1575, 0.5032, 0.2797], ["B", 0.7131, 0.6268, 0.0854], ["B", 0.8732, 0.2998, 0.4532], ["B", 0.0301, 0.2172, 0.536], ["O", 0.7799, 0.9119, 0.4591], ["O", 0.8648, 0.821, 0.3195], ["O", 0.3382, 0.8181, 0.935], ["O", 0.1889, 0.2449, 0.8741], ["O", 0.0252, 0.8111, 0.8972], ["B", 0.5959, 0.7525, 0.9694], ["O", 0.2976, 0.8557, 0.312], ["B", 0.4811, 0.4358, 0.2317], ["O", 0.3743, 0.1866, 0.0941], ["P", 0.5095, 0.1214, 0.3072]]}, "run_times": ["r²SCAN and HSE06 on the channel's crystal in our DFT code (8 atoms): 8 s on 16 vCPUs (Intel Xeon).", "melt, quench and vibrations of the glass with PET-MAD, 6 runs (130 atoms): 2,866 to 3,003 s each on 4 vCPUs (AMD EPYC).", "r²SCAN relaxation of the glass in our DFT code, with no result: 2,467 s on 16 vCPUs (Intel Xeon).", "r²SCAN relaxation of the glass in our DFT code, 5 runs (130 atoms): 525 to 730 s each on 16 vCPUs (AMD EPYC, Intel Xeon).", "levels of the glass in our DFT code, once with HSE06 and twice with dielectric-dependent PBE0, 5 runs (130 atoms): 299 to 601 s each on 16 vCPUs (AMD EPYC, Intel Xeon).", "melt and quench of the insulator on the channel with PET-MAD, 10 runs (300 atoms): 768 to 2,213 s each on 16 vCPUs (AMD EPYC, Intel Xeon).", "r²SCAN relaxation of the stack in our DFT code, 10 runs (396 atoms): 282 to 508 s each on 16 vCPUs (AMD EPYC, Intel Xeon)."]}